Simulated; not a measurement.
{"formula": "La4Ni6Al23", "space_group": "C2/m", "property": "electric field gradients and quadrupole couplings", "method": {"name": "r²SCAN", "program": "our DFT code", "known_error": "In our tests on 74 crystals, 83 quadrupole couplings of various elements lay typically 10% from the measured ones, and within 25% four times in five, though small ones can be far off."}, "notes": ["The gradients are for atoms at rest. Vzz is the tensor's principal value of largest size. A coupling is the size of eQVzz/h, for the isotope's tabulated quadrupole moment Q (Stone, IAEA, INDC(NDS)-0833, 2021). A site's number counts its element's sites in the structure's order."], "caution": "Some of these results are doubtful; see the notes after them.", "structure": {"cell": {"a": 16.179, "b": 4.127, "c": 18.435, "beta": 113.24}, "sites": [["La", "4i", 0.2636, 0, 0.716], ["La", "4i", 0.4297, 0, 0.0937], ["Ni", "4i", 0.006, 0, 0.6294], ["Ni", "4i", 0.2259, 0, 0.8967], ["Ni", "4i", 0.31, 0, 0.4345], ["Al", "2a", 0, 0, 0], ["Al", "4i", 0.0812, 0, 0.1907], ["Al", "4i", 0.0896, 0, 0.5451], ["Al", "4i", 0.0895, 0, 0.7746], ["Al", "4i", 0.1432, 0, 0.3617], ["Al", "4i", 0.2064, 0, 0.0228], ["Al", "4i", 0.2533, 0, 0.5438], ["Al", "4i", 0.2801, 0, 0.177], ["Al", "4i", 0.3736, 0, 0.9033], ["Al", "4i", 0.3958, 0, 0.3444], ["Al", "4i", 0.4277, 0, 0.5605], ["Al", "4i", 0.4686, 0, 0.7155]], "relaxed_in": "r²SCAN", "starting_structure": "a guess, made by putting other elements into another crystal's structure, and relaxing or resizing it with learned potentials"}, "values": {"sites": {"La1": {"Vzz_1e21_V_per_m2": 7.37, "asymmetry": 0.54, "isotope": "139La", "quadrupole_coupling_size_MHz": 36.7, "highest_NQR_line_MHz": 7.63}, "La2": {"Vzz_1e21_V_per_m2": 6.93, "asymmetry": 0.68, "isotope": "139La", "quadrupole_coupling_size_MHz": 34.5, "highest_NQR_line_MHz": 7.04}, "Ni1": {"Vzz_1e21_V_per_m2": -1.17, "asymmetry": 0.95, "isotope": "61Ni", "quadrupole_coupling_size_MHz": 4.59, "highest_NQR_line_MHz": 2.62}, "Ni2": {"Vzz_1e21_V_per_m2": 2.28, "asymmetry": 0.27, "isotope": "61Ni", "quadrupole_coupling_size_MHz": 8.94, "highest_NQR_line_MHz": 4.53}, "Ni3": {"Vzz_1e21_V_per_m2": 1.89, "asymmetry": 0.05, "isotope": "61Ni", "quadrupole_coupling_size_MHz": 7.39, "highest_NQR_line_MHz": 3.7}, "Al1": {"Vzz_1e21_V_per_m2": 1.37, "asymmetry": 0.65, "Vzz_axis": "at 45° to its shortest bond (to Al)", "isotope": "27Al", "quadrupole_coupling_size_MHz": 4.87, "highest_NQR_line_MHz": 1.37}, "Al2": {"Vzz_1e21_V_per_m2": 1.7, "asymmetry": 0.95, "Vzz_axis": "at 42° to its shortest bond (to Al)", "isotope": "27Al", "quadrupole_coupling_size_MHz": 6.03, "highest_NQR_line_MHz": 1.61}, "Al3": {"Vzz_1e21_V_per_m2": 1.62, "asymmetry": 0.55, "Vzz_axis": "at 62° to its shortest bond (to Ni)", "isotope": "27Al", "quadrupole_coupling_size_MHz": 5.73, "highest_NQR_line_MHz": 1.63}, "Al4": {"Vzz_1e21_V_per_m2": -2.45, "asymmetry": 0.05, "Vzz_axis": "towards a neighbouring Ni", "isotope": "27Al", "quadrupole_coupling_size_MHz": 8.7, "highest_NQR_line_MHz": 2.61}, "Al5": {"Vzz_1e21_V_per_m2": -2.3, "asymmetry": 0.22, "Vzz_axis": "towards a neighbouring Ni", "isotope": "27Al", "quadrupole_coupling_size_MHz": 8.14, "highest_NQR_line_MHz": 2.42}, "Al6": {"Vzz_1e21_V_per_m2": 2.5, "asymmetry": 0.68, "Vzz_axis": "at 56° to its shortest bond (to Ni)", "isotope": "27Al", "quadrupole_coupling_size_MHz": 8.85, "highest_NQR_line_MHz": 2.47}, "Al7": {"Vzz_1e21_V_per_m2": 3.6, "asymmetry": 0.04, "Vzz_axis": "at 80° to its shortest bond (to Ni)", "isotope": "27Al", "quadrupole_coupling_size_MHz": 12.8, "highest_NQR_line_MHz": 3.83}, "Al8": {"Vzz_1e21_V_per_m2": 3.21, "asymmetry": 0.08, "Vzz_axis": "at 88° to its shortest bond (to Ni)", "isotope": "27Al", "quadrupole_coupling_size_MHz": 11.4, "highest_NQR_line_MHz": 3.41}, "Al9": {"Vzz_1e21_V_per_m2": -2.76, "asymmetry": 0.61, "Vzz_axis": "along a (towards a neighbouring Ni)", "isotope": "27Al", "quadrupole_coupling_size_MHz": 9.79, "highest_NQR_line_MHz": 2.76}, "Al10": {"Vzz_1e21_V_per_m2": 1.83, "asymmetry": 0.33, "Vzz_axis": "at 83° to its shortest bond (to Ni)", "isotope": "27Al", "quadrupole_coupling_size_MHz": 6.47, "highest_NQR_line_MHz": 1.9}, "Al11": {"Vzz_1e21_V_per_m2": 3.41, "asymmetry": 0.72, "Vzz_axis": "at 87° to its shortest bond (to Ni)", "isotope": "27Al", "quadrupole_coupling_size_MHz": 12.1, "highest_NQR_line_MHz": 3.35}, "Al12": {"Vzz_1e21_V_per_m2": -0.34, "asymmetry": 0.03, "Vzz_axis": "at 44° to its shortest bond (to Al)", "isotope": "27Al", "quadrupole_coupling_size_MHz": 1.22, "highest_NQR_line_MHz": 0.365}}}, "ground_state": {"method": "r²SCAN", "program": "our DFT code", "energy_above_hull_meV_per_atom": 19, "magnetic_order": "none"}, "notes_on_the_results": {"notes": ["At Al1, a coarser mesh of k-points changes the gradient by 6%.", "At Al12, a coarser mesh of k-points changes the gradient by 9%.", "By Löwdin's projections, Al11's p orbital along the axis of Vzz holds 0.59 electrons, and the two across it 0.81 each on average; Al7's p orbital along the axis of Vzz holds 0.63 electrons, and the two across it 0.83 each on average; Al8's p orbital along the axis of Vzz holds 0.63 electrons, and the two across it 0.80 each on average. These counts move charge from anions to cations, so they compare only between sites with like neighbours, and to about 0.03 electron. In our tests such counts followed large changes of a gradient, but not always those of about 10%.", "The gradient at Ni1, Ni2 and Ni3 is less sure than the known error says. In our repeats of gradients over 0.3 × 10²¹ V/m² that passed our other checks, our DFT code's and VASP's sizes differed by over a quarter at 17 of 48 sites of Ni and 12 of 44 of Ir, against 4% of all others.", "At La1, La2, Ni1, Ni2 and Ni3, a coarser mesh of k-points may change the gradient by up to a quarter, or by 0.04 × 10²¹ V/m² where it is small.", "Where the asymmetry is near 1, Vzz's sign and axis say little."]}, "run_times": {"this_property": ["Our DFT code, r²SCAN single point with electric field gradients, 2 runs (33 atoms): 38 s (120 k-points) and 54 s (225 k-points) on 16 vCPUs (Intel Xeon).", "Our DFT code, r²SCAN single point (33 atoms, 225 k-points): 59 s on 16 vCPUs (AMD EPYC).", "Together these used 40 vCPU-minutes."]}}